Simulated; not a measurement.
{"formula": "GeS2", "space_group": "I-42d", "property": "point defect", "of": {"defect": "Ge vacancy"}, "method": {"name": "r²SCAN supercell at one k-point, searched from several starting structures in PBEsol, corrected for its size, and set against HSE06's band edges", "program": "VASP 6.6.1, with our DFT code for the band edges and the permittivity, and pydefect 0.10.1 for the correction", "known_error": "This sort of defect wasn't checked systematically, but donors' levels deeper than 0.1 eV were 0.4 eV from measured ones on average, and anion vacancies' 0.6 eV; formation energies were 0.5 eV off for Schottky and Frenkel pairs, nearly all in halides, and a like calculation of neutral oxygen vacancies was 0.8 eV off."}, "notes": ["Charges from +2 to −4 were calculated, in a supercell of 48 atoms whose images lie 11.4 Å apart. There, at one mean-value k-point, away from Γ, VASP relaxed 40 defect structures with PBEsol, and then, with r²SCAN, the best at each charge that the defect held. A relaxation stops, often at its first step in the second functional, once it is predicted to gain under 4 meV more in the first or 8 meV in the second, and that gain is counted. One that runs out of steps may have up to 50 meV left. The size correction (after Kumagai and Oba) uses a static permittivity of 7.5 to 9.0 by axis.", "At a charge of −2 or above, the vacancy's holes can bond the anions around it in many ways. So further starting structures brought those anions together, or moved one towards the empty site. The most promising new structures, if any, were also relaxed in r²SCAN, and count where it finds them clearly lower. A still lower one isn't ruled out.", "The remaining notes are on the crystal's structure and ground state.", "The measured crystal that matches it was made under high pressure, and may be only metastable at normal pressure.", "A real form can lie above another if it is made at high pressure or temperature. DFT can also misrank two forms, as r²SCAN puts rutile above anatase, and hcp Co above bcc.", "The gap in r²SCAN is typically 20 to 30% too narrow, by our tests."], "caution": "Some of these results are doubtful; see the notes after them.", "structure": {"cell": {"a": 5.676, "c": 9.018}, "sites": [["Ge", "4a", 0, 0, 0], ["S", "8d", 0.2283, 0.25, 0.125]], "relaxed_in": "r²SCAN", "starting_structure": "a measured one from the Crystallography Open Database"}, "values": {"host_band_gap_eV": 3.7, "stable_charges": [2, 0, -2], "further_charges_may_be_stable": true, "transition_levels": [{"charges": "+2/0", "above_valence_band_eV": 0.85, "below_conduction_band_eV": 2.85}, {"charges": "0/-2", "above_valence_band_eV": 2.37, "below_conduction_band_eV": 1.33}], "formation_energy_with_fermi_level_at_valence_band_top_eV": {"+2": 0.19, "+1": 1.33, "0": 1.9, "-1": 4.41, "-2": 6.64, "-3": 10.41, "-4": 14.29}, "formation_energy_with_fermi_level_in_mid_gap_eV": 1.9, "growth_for_these_energies": {"favours_the_defect": "most", "chemical_potentials_from_elements_at_0_K_eV": {"Ge": -1.19}, "in_equilibrium_with": ["elemental S"]}, "opposite_growth": {"chemical_potentials_from_elements_at_0_K_eV": {"Ge": 0.0}, "in_equilibrium_with": ["elemental Ge"], "adds_to_formation_energy_eV": 1.19}, "capture_of_a_carrier": {"charge_before": -2, "captures": "hole", "zero_phonon_line_eV": 2.23, "relaxation_energy_eV": 0.52, "mean_phonon_energy_meV": 23, "huang_rhys_factor": 22.6, "classical_barrier_to_nonradiative_capture_eV": 1.43, "emission_peak_if_radiative_eV": 1.72, "emission_width_at_300_K_eV": 0.4}}, "ground_state": {"method": "r²SCAN", "program": "our DFT code", "energy_above_hull_meV_per_atom": 7, "magnetic_order": "none"}, "notes_on_the_results": {"notes": ["Aligned by the mean electrostatic potential, HSE06's valence-band top lies 0.39 eV below r²SCAN's, and its conduction-band bottom 0.32 eV above r²SCAN's, whose gap is 2.99 eV with the supercell's settings. Unless it is said below, a deep level stays put while those edges move, so its depth changes by that edge's shift.", "The level (+2/0) takes more than one electron at once (negative U), and there the charge +1 lies 0.29 eV higher. The level (0/−2) takes more than one electron at once (negative U), and there the charge −1 lies 0.14 eV higher.", "At a charge of −2, one S atom nearby moves 1.9 Å, into the empty site, and then has 2 S at 2.04 to 2.06 Å. At a charge of 0, one S atom nearby moves 1.0 Å, and then has 1 S at 2.07 Å and 1 Ge at 2.28 Å, while 3 other S atoms move 0.9 to 1.0 Å, and 4 atoms have between them formed 2 S–S bonds of 2.06 Å. At a charge of +2, one S atom nearby moves 2.3 Å, into the empty site, and then has 3 S at 2.06 to 2.09 Å.", "At a charge of −4 it or the atoms near it can rearrange, but the best such structure that was found misses being stable by 0.24 eV where it comes nearest: one S atom nearby moves 1.4 Å towards the site, and then has 2 S at 2.04 to 2.10 Å, while one other S atom moves 1.0 Å.", "At a charge of −2 the defect can capture a hole from the valence-band top, which frees 2.23 eV. The atoms then move, by 4.5 amu^½ Å in mass-weighted distance, and give 0.52 eV to phonons, so the emission peaks at 1.72 eV. Of that relaxation, 0.09 eV is the correction for the cell's size, mostly for the ions' polarisation beyond it. The motion and its forces are only those within the cell. By the forces that set off that motion, the phonons' mean energy is 23 meV, and so the Huang–Rhys factor is 23. That makes the band 0.26 eV wide at half its height in the cold, and 0.40 eV at 300 K. The two states' parabolas cross 1.4 eV up, which is the classical barrier to capture without light. Any error in HSE06's gap passes into these energies. This capture is at the level (−1/−2), 2.23 eV above the valence-band top and 1.47 eV below the conduction-band bottom. That isn't among the levels above, since the state at a charge of −1 misses being stable by 0.14 eV where it comes nearest. In that state, with one unpaired electron and 84% of the atoms' spin on two S, one S atom nearby moves 2.1 Å, into the empty site, and then has 2 S at 2.05 Å. Stiff modes rule the phonons' mean energy, so the Huang–Rhys factor is a lower bound. In our tests in GaN, this method's emission peaks were 0.15 to 0.9 eV too low.", "With the Fermi level at the conduction-band bottom, S on Ge's site and a distant vacancy of S together cost 0.5 eV less, so there this vacancy may turn into such a pair.", "With the Fermi level less than 0.38 eV below the conduction-band bottom its energy is below zero, so it would form until it had pushed the Fermi level back.", "The size correction reaches 3.8 eV, so the energy at a charge of −3 and −4 is less sure. At a charge of +2 it has in effect become S on Ge's site beside a vacancy of S. No barrier to that change was calculated, so a plain vacancy may persist, with other levels. Only the nearest neighbours are listed, so longer bonds may be left out. HSE06 often makes so wide a gap too narrow, by a few tenths of an eV or, in the widest, by over 2 eV, so levels may lie further from one edge or both than is given, and one just inside the true gap may be missed. The edges' error also passes into the formation energies of charged states, and of those with a shallow or localised carrier.", "The remaining notes are on the crystal's structure and ground state.", "Its volume ends 6% larger than in the measured structure from which it began, which is beyond the usual error.", "The crystal lies 7 meV per atom above another structure of this formula, a measured one (COD 2106673) in space group P2_1/c, whose strongest bonds, judged by their lengths, form layers."]}, "run_times": {"this_property": ["Our DFT code, r²SCAN single point (6 atoms, 75 k-points): 5 s on 4 vCPUs (AMD EPYC).", "Our DFT code, HSE06 single point with band energies (6 atoms, 75 k-points, bands at 7 k-points): 40 s on 16 vCPUs (AMD EPYC).", "Our DFT code, r²SCAN single point with band energies (6 atoms, 5×5×5 k-mesh, bands at 4 k-points): 6 s on 4 vCPUs (AMD EPYC).", "Our DFT code, r²SCAN DFPT Γ-point phonons, permittivity and Born charges with their ground state (6 atoms, 75 k-points, further k-points of its own for the field's response): 14 s on 16 vCPUs (AMD EPYC).", "pydefect, finite-size charge corrections, 47 runs: 2 to 4 s each on 4 vCPUs, summing to 1.8 min.", "Its runs, timed or not, include those on the perfect crystal, and any on an element, but not those behind its hull of competing phases."]}}